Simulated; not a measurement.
{"formula": "MgPd2Pt", "space_group": "Fm-3m", "property": "orbital make-up of the electronic states", "method": {"name": "r²SCAN, with Löwdin's projections of the states", "program": "our DFT code", "known_error": "In our tests on 61 crystals, our DFT code and VASP agreed within 0.05 eV on a centre and 1 point on a share nine times in ten, but another choice of orbitals often changes a share by 10 to 60% of itself, and typically moves a centre by 0.1 eV, or by 0.3 for an early metal's d and 0.7 for a metal's p."}, "notes": ["Our DFT code projects the states on free atoms' orbitals, made orthogonal by Löwdin's method, and our own script averages over energy, so counts and shares are approximate.", "A shell's centre is the mean energy of the middle 80% of its filled states, over all its element's atoms, and its marks are the means around their 10% and 90% points. Its count includes its share of the bonds, so a formally empty shell has one too.", "Energies are from the Fermi level, and states are counted down to −12 eV. A shell may have gaps between its marks, so its centre is a mean and needn't be a level. Weight in a distant band can pull a mark far out, and the centre too.", "Densities of states are of both spins, and are converged to about 5%, except beside narrow peaks and in dips. Those at the Fermi level are averaged over about 0.1 eV, so beside a steep edge they take in its tail.", "The rest of the states lies in shells that aren't named, such as most elements' outer s, or in no orbital, as between the atoms. Most metals' empty p shells aren't projected on, so their neighbours' counts and shares take in part of that weight.", "These states are calculated without spin–orbit coupling, which would split Pt 5d."], "structure": {"cell": {"a": 6.274}, "sites": [["Mg", "4a", 0, 0, 0], ["Pd", "8c", 0.25, 0.25, 0.25], ["Pt", "4b", 0.5, 0.5, 0.5]], "relaxed_in": "r²SCAN", "starting_structure": "a calculated one from the Alexandria database"}, "values": {"filled_shells": {"Pd 4d": {"electrons_per_atom": 9.5, "centre_eV": -2.62, "lower_mark_eV": -4.5, "upper_mark_eV": -0.7}, "Pt 5d": {"electrons_per_atom": 9.2, "centre_eV": -2.55, "lower_mark_eV": -4.6, "upper_mark_eV": -0.5}}, "states_at_the_fermi_level_per_eV_per_atom": 0.38, "mean_states_per_eV_per_atom_in_ranges_from_the_fermi_level": {"−1.5 to 0 eV": 1.4, "−0.3 to 0 eV": 0.57, "0 to 0.3 eV": 0.45, "0 to 1.5 eV": 0.33}, "shares_at_the_fermi_level_percent": {"Pd 4d": 38, "Pt 5d": 37, "the rest": 25}, "states_at_the_fermi_level_per_eV_per_atom_of_its_element": {"Pd 4d": 0.28, "Pt 5d": 0.57}}, "ground_state": {"method": "r²SCAN", "program": "our DFT code", "energy_above_hull_meV_per_atom": 97, "magnetic_order": "none"}, "notes_on_the_results": {"notes": ["Within 1.5 eV of the Fermi level the density of states, per eV and atom and averaged over about 0.1 eV, is highest (2.85) at −0.75 eV. It stays above half of that from −1.08 to −0.33 eV. Within 1.5 eV of the Fermi level it is lowest (0.27) at +0.55 eV.", "The remaining notes are on the crystal's structure and ground state.", "Another structure of this formula, one from OQMD in space group P4/mmm, lies 94 meV per atom below the crystal."]}, "run_times": {"this_property": ["Our DFT code, r²SCAN single point with density of states (4 atoms, 10×10×10 k-mesh, 18×18×18 k-mesh for the density of states): 16 s on 4 vCPUs (Intel Xeon)."]}}